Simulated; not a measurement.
{"material": "amorphous Fe₈₂B₁₄Si₄", "nominal_atomic_percent": {"B": 14.0, "Fe": 82.0, "Si": 4.0}, "how_its_cells_were_made": "The learned potential PET-OMat-S 1.0 cooled 4 melts of about 100 atoms (starting temperature 2400 to 2700 K) at 66 to 74 K/ps, with its pressure corrected to DFT's, to 45% of their starting temperature, and then to 300 K in a few ps. VASP, in r²SCAN at one k-point, with collinear spin from a ferromagnetic start, then relaxed each glass's atoms and volume at 0 K. So fast a quench leaves more disorder than a real glass has, and the composition may really crystallise or unmix.", "cell": "Number 4 of 4. One cell's values scatter about the glass's.", "atoms_in_the_cell": {"B": 14, "Fe": 82, "Si": 4}, "structure": {"method": "A learned potential's quench, relaxed in r²SCAN by VASP.", "cubic_cell_side_angstrom": 10.298, "positions_angstrom": {"B": [[0.86, 0.34, 1.91], [2.24, 4.81, 3.3], [0.2, 4.57, 6.26], [5.46, 1.55, 7.49], [2.49, 3.9, 0.1], [0.14, 7.5, 7.51], [8.81, 0.6, 4.09], [6.01, 4.6, 9.41], [8.55, 5.73, 4.04], [8.52, 9.51, 9.11], [6.54, 2.15, 1.05], [5.27, 4.83, 2.09], [2.64, 5.66, 4.98], [7.6, 2.83, 2.37]], "Fe": [[5.51, 6.05, 7.95], [9.87, 0.31, 0.23], [1.28, 5.73, 9.99], [6.37, 2.19, 9.31], [9.3, 7.53, 9.15], [0.92, 4.14, 1.63], [4.99, 3.51, 8.02], [9.42, 5.75, 0.75], [7.31, 7.19, 4.87], [0.11, 3.47, 9.62], [9.58, 1.79, 2.5], [7.44, 6.35, 2.07], [3.49, 5.55, 9.13], [7.52, 2.3, 4.37], [3.22, 1.7, 4.61], [7.37, 2.32, 6.82], [1.18, 6.41, 2.17], [3.08, 7.56, 0.75], [5.29, 6.83, 2.74], [4.87, 0.86, 1.12], [3.71, 4.82, 6.61], [6.24, 4.51, 6.17], [9.07, 4.21, 2.79], [2.44, 9.91, 0.19], [0.46, 8.19, 0.63], [3.19, 7.01, 3.54], [5.44, 8.75, 0.69], [3.38, 1.94, 7.16], [5.36, 6.29, 0.32], [8.85, 1.36, 8.64], [0.41, 5.17, 4.26], [6.71, 4.63, 3.7], [3.37, 2.05, 9.63], [8.52, 8.61, 7.03], [7.52, 6.05, 9.64], [6.96, 0.09, 7.76], [2.85, 9.56, 4.7], [5.9, 8.24, 6.81], [3.2, 3.08, 2.06], [5.29, 2.48, 5.49], [1.92, 3.64, 5.54], [9.2, 8.9, 4.68], [5.09, 8.52, 4.55], [9.85, 5.4, 8.11], [7.17, 0.2, 0.09], [9.22, 0.55, 6.22], [7.32, 0.76, 2.44], [6.78, 8.26, 9.02], [3.39, 7.67, 6.45], [8.5, 4.49, 5.72], [5.16, 0.49, 3.69], [1.38, 1.97, 0.78], [3.28, 5.36, 1.48], [2.8, 0.77, 2.45], [5.51, 2.72, 2.78], [9.98, 2.92, 7.3], [9.46, 7.25, 2.99], [5.03, 6.27, 5.26], [4.76, 3.63, 0.38], [7.06, 8.74, 2.97], [9.81, 2.59, 4.96], [4.85, 0.06, 8.98], [9.58, 6.68, 5.78], [8.17, 8.32, 0.79], [1.32, 1.19, 6.28], [0.24, 9.56, 8.48], [1.24, 7.5, 4.58], [1.61, 8.83, 2.57], [4.17, 4.49, 3.96], [8.58, 2.53, 0.48], [4.71, 0.03, 6.25], [0.65, 0.31, 4.14], [1.98, 3.84, 8.11], [2.76, 9.84, 7.76], [7.89, 3.99, 8.5], [1.55, 6.08, 6.76], [1.34, 2.7, 3.45], [9.41, 9.62, 2.41], [0.87, 8.97, 6.31], [1.84, 7.73, 8.73], [7.01, 4.25, 0.97], [7.04, 10.07, 5.23]], "Si": [[7.68, 6.34, 7.23], [1.2, 1.39, 8.71], [4.28, 7.99, 8.88], [3.98, 9.04, 2.46]]}}, "density": {"method": "The volume that VASP's r²SCAN gave after the learned potential's quench.", "known_error": "Against 31 measured amorphous metals it was 3% high on average, and its root-mean-square error in a change was 9%.", "g_per_cm3": 7.36}}